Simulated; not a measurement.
{"formula": "TiFePd2", "space_group": "P4/mmm", "property": "Bader charges", "method": {"name": "r²SCAN, with Bader's analysis of the density", "program": "our DFT code", "known_error": "In our tests on over 100 crystals, our DFT code's and VASP's mean charges of an element differed by 0.01 e in the median, and by about 0.3 e at most, in perchlorates, where our DFT code's match a calculation with all the electrons."}, "notes": ["A Bader charge is not an oxidation state: in a salt it's usually smaller, and in an alloy it also counts how the atoms share the space.", "Our own script averages the atoms' charges, and gives any maximum of the density on a bond between two like atoms of a non-metal or metalloid to those atoms.", "Electrons between the atoms, as in an electride, count as an atom's unless the density has a maximum there.", "The remaining notes are on the crystal's structure and ground state.", "r²SCAN puts the magnetic metals Cr, Fe and Co too low in energy beside many of their compounds, so one that has been made can seem unstable, most of all where that element is among its competing phases.", "r²SCAN can give a metal moments that are too large, or that the real one lacks, and can choose the wrong order."], "structure": {"cell": {"a": 3.858, "c": 3.832}, "sites": [["Ti", "1a", 0, 0, 0], ["Fe", "1c", 0.5, 0.5, 0], ["Pd", "2e", 0, 0.5, 0.5]], "relaxed_in": "r²SCAN", "starting_structure": "a calculated one from the Alexandria database"}, "values": {"mean_charges_e": {"Ti": 1.44, "Fe": 0.2, "Pd": -0.82}, "mean_basin_volumes_Å3": {"Ti": 9.7, "Fe": 12.5, "Pd": 17.4}}, "ground_state": {"method": "r²SCAN", "program": "our DFT code", "energy_above_hull_meV_per_atom": 61, "magnetic_order": "ferrimagnetic"}, "run_times": {"this_property": ["Our DFT code, r²SCAN single point with Bader charges (4 atoms, 3,456 k-points, spin-polarised): 83 s on 4 vCPUs (Intel Xeon)."]}}